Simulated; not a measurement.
{"material": "amorphous SiO₂/largely crystalline HfO₂ with an oxide layer of 75% Ti and 25% W", "family": "dipole layers between amorphous silica and largely crystalline hafnia", "design": {"dopant": "W", "codopant": "Ti", "share": 75}, "added_cations_1e14_per_cm2": {"Ti": 5.44, "W": 1.81}, "method": "Learned potentials made this structure. NEP89 quenched the two films, and PET-MAD relaxed them, and then, with every mass set to 25 u, melted the middle of the stack at 5000 K, held it at 3200 K for 4.5 ps, cooled it to 1400 K in 9 ps and then to 100 K, and relaxed it. r²SCAN at 500 eV (PAW, Γ point, dipole correction) then relaxed it for up to 12 steps, towards 0.12 eV/Å. Atoms tagged 0 stayed where the potentials put them, and those tagged 2 moved as one body. The undoped stacks' and crystalline oxides' values were calculated beforehand in the DFT code, with the same PAW files. A threshold shift is the vacuum step of a blank, which is the same stack with a layer of HfO₂, less this stack's.", "check_against_measurements": "This method missed its check: for six elements, differences between mean shifts were 0.32 V off, where 0.25 was allowed and predicting no change gives 0.44. That supports a large change's direction, and not its size. The other quantities are unchecked. Measured with Ti alone, in other stacks: about +0.25 V for 1 nm of its oxide (Maeng et al., Applied Physics Letters 96, 082905, 2010). No measured shift was compared for W.", "limits": "There is no silicon channel, gate metal or fixed charge, and the layer was put at the interface by hand. The potentials have no explicit long-range electrostatics. PET-MAD's energies favour large dipoles more than r²SCAN's do, so it probably exaggerates differences between layers. The slab's free faces can set its gap. The melt's height is fixed by an assumed volume for each oxide, which the added thickness mostly repeats.", "note": "This is one small glass. Its step scatters from glass to glass by 0.6 to 1.2 V, depending on the layer, so only the mean of many is a prediction. A state's shares are as the DFT code divides it among the atoms, and another division would give other shares.", "zero_of_the_shifts": "The blank only adds HfO₂ to HfO₂, which should shift nothing, yet its vacuum step lies 0.26 ± 0.05 V from that of the stack with no layer, for an unknown cause. So the zero of these shifts is unsure by about that much, and those from the blank were mostly more negative than the measured ones. This layer's mean shift is negative from the blank and positive from the stack with no layer, so the calculation doesn't show which way it moves a threshold.", "threshold_shift_of_all_cells_V": {"mean": -0.244, "standard_error": 0.078, "cells": 125, "mean_from_the_stack_with_no_layer": 0.011}, "r2SCAN": {"vacuum_step_hafnia_less_silica_eV": -1.879, "slab_gap_eV": 3.48, "highest_filled_state_shares": {"O": 0.94, "Si": 0.01, "Hf": 0.04, "Ti": 0.01, "W": 0.0}, "lowest_empty_state_shares": {"O": 0.22, "Si": 0.0, "Hf": 0.03, "Ti": 0.66, "W": 0.09}, "threshold_shift_V": 0.963, "largest_force_left_eV_per_angstrom": 0.934, "dopants": {"Ti": {"effective_coordination_number": 4.2, "oxygen_bond_angstrom": 1.849, "share_of_its_oxygens_on_Si": 0.59, "share_of_its_oxygens_on_Hf": 0.23}, "W": {"effective_coordination_number": 4.24, "oxygen_bond_angstrom": 1.829, "share_of_its_oxygens_on_Si": 0.1, "share_of_its_oxygens_on_Hf": 0.6}}, "Si_O_Si_bridges": 38, "oxygens_on_one_Si": 20, "O_O_bonds": 0}, "structure_from_the_learned_potentials": {"cell_angstrom": [10.5, 10.5, 30.0], "elements": "O O O O O O O O O O Si O O Si O Si O Si Si Si O O Si O Si Si O O O O O O O O O Si Si Si Si O O O O Si Si Si Si O O O O O O Si O Si Si Si O Si Si O O O Si O O O O O O O O O Hf O O Hf O O O O Hf Hf O Hf Hf O O O O O O O Hf Hf Hf O O O Hf O O O O Hf O O O O O Hf Hf O O O O Hf O O O Hf Hf O O Hf Hf O O O Hf O Hf O O Hf Hf O Hf O Hf O O O O O Ti O W O O O O Ti Ti Ti O O O O O O W O O Ti Ti O O O", "tags": "11111101011001100110110011000111111010000000110010101101010001010100000021221212222211112112111112211221111222121222221121212211222221111121221111111111111111111111111111", "positions_angstrom": [[4.339, 7.292, 13.596], [4.44, 2.66, 18.906], [8.609, 9.768, 10.608], [0.478, 10.302, 11.104], [3.363, 3.386, 11.02], [0.875, 2.868, 11.742], [4.453, 9.65, 7.078], [1.819, 5.295, 12.058], [8.537, 1.467, 6.629], [10.317, 7.017, 17.474], [3.35, 4.799, 11.8], [7.376, 3.233, 5.316], [0.946, 4.693, 7.318], [6.712, 3.858, 15.836], [5.916, 0.297, 10.978], [6.876, 3.673, 9.24], [5.668, 2.308, 6.841], [6.04, 10.489, 12.554], [1.886, 10.293, 11.891], [7.638, 4.477, 6.357], [7.303, 4.664, 10.405], [7.008, 2.109, 9.628], [7.037, 1.801, 6.102], [3.736, 7.984, 9.137], [1.675, 0.94, 14.884], [9.988, 10.134, 9.865], [4.227, 7.091, 6.73], [0.634, 2.072, 6.91], [2.06, 8.692, 7.212], [1.83, 4.304, 15.695], [3.913, 4.509, 13.296], [4.07, 5.779, 10.739], [7.273, 9.458, 12.793], [10.433, 4.289, 13.779], [5.308, 7.988, 16.382], [10.15, 5.696, 7.342], [7.683, 8.982, 21.116], [1.544, 3.213, 7.648], [5.978, 0.838, 9.489], [6.539, 0.26, 5.725], [0.088, 8.867, 9.044], [5.784, 6.479, 8.707], [7.687, 3.846, 7.855], [4.573, 2.698, 7.967], [4.142, 8.366, 12.409], [4.753, 6.995, 9.925], [0.469, 8.68, 7.462], [9.09, 5.178, 6.217], [5.167, 7.951, 11.17], [5.279, 3.87, 8.882], [3.962, 5.511, 15.885], [10.352, 9.984, 6.686], [2.614, 0.974, 11.012], [8.411, 8.782, 11.879], [9.738, 0.863, 8.816], [0.511, 4.358, 12.294], [5.798, 6.813, 7.1], [2.077, 2.475, 10.7], [4.536, 1.378, 8.923], [9.944, 0.983, 7.216], [3.575, 8.362, 7.548], [9.839, 5.074, 11.472], [6.461, 5.6, 6.271], [1.598, 0.259, 13.407], [6.073, 9.755, 6.941], [6.499, 5.414, 15.442], [9.519, 5.755, 8.835], [6.605, 8.215, 6.789], [3.15, 3.108, 7.307], [6.627, 10.364, 8.357], [1.504, 2.949, 9.235], [10.481, 7.232, 6.945], [4.704, 1.442, 22.866], [9.842, 2.925, 20.283], [1.202, 8.163, 24.256], [1.199, 9.417, 22.673], [1.562, 5.031, 18.709], [6.45, 5.578, 23.155], [2.988, 0.19, 20.912], [1.204, 6.691, 22.868], [6.45, 4.204, 24.626], [8.198, 9.419, 22.673], [9.951, 5.58, 23.156], [4.703, 2.911, 24.257], [8.097, 3.271, 15.188], [1.31, 9.258, 20.479], [0.988, 8.794, 17.168], [10.244, 0.207, 21.067], [8.201, 6.694, 22.866], [9.968, 5.389, 20.961], [9.07, 8.402, 20.6], [1.205, 4.165, 22.676], [8.066, 5.339, 19.128], [3.071, 8.098, 20.878], [1.182, 4.003, 20.438], [9.439, 6.897, 19.236], [4.461, 9.599, 17.257], [2.953, 1.764, 24.683], [2.951, 4.204, 24.634], [3.04, 1.938, 14.82], [6.342, 6.612, 19.331], [9.947, 1.765, 24.683], [2.953, 7.015, 24.684], [6.382, 5.307, 21.054], [9.721, 8.575, 12.869], [8.159, 4.041, 20.594], [4.928, 0.208, 19.12], [6.451, 9.455, 24.631], [8.202, 1.447, 22.857], [4.702, 6.693, 22.864], [7.715, 7.726, 18.557], [9.949, 0.329, 23.156], [4.697, 9.275, 20.561], [6.45, 7.012, 24.683], [9.951, 7.015, 24.682], [4.708, 9.418, 22.671], [4.699, 4.166, 22.675], [2.951, 0.329, 23.156], [6.526, 2.868, 20.279], [6.711, 10.315, 21.02], [1.2, 1.442, 22.873], [4.648, 3.981, 20.499], [4.703, 8.163, 24.255], [2.37, 7.272, 17.433], [2.952, 9.456, 24.625], [8.201, 2.913, 24.252], [2.917, 6.707, 19.329], [3.292, 1.173, 17.385], [8.202, 4.171, 22.67], [6.456, 1.762, 24.68], [8.201, 8.163, 24.257], [9.95, 4.206, 24.627], [6.454, 0.326, 23.155], [0.951, 7.447, 19.808], [4.749, 8.004, 18.946], [9.943, 1.065, 19.33], [6.359, 1.825, 18.396], [4.648, 9.795, 12.912], [1.201, 2.914, 24.26], [6.048, 1.169, 13.655], [2.952, 5.576, 23.16], [9.946, 9.456, 24.628], [2.856, 5.316, 21.004], [8.162, 1.129, 18.633], [9.726, 9.061, 15.864], [4.089, 10.084, 15.374], [1.076, 5.568, 16.862], [8.086, 7.34, 11.235], [3.084, 1.323, 19.12], [6.427, 7.923, 20.968], [2.865, 2.812, 20.633], [6.779, 3.467, 17.415], [0.367, 1.868, 15.217], [9.941, 3.449, 15.29], [8.674, 5.833, 10.431], [5.143, 6.662, 15.205], [1.618, 10.219, 15.96], [2.585, 9.697, 18.657], [0.098, 9.756, 18.695], [4.611, 5.428, 19.098], [0.881, 6.99, 15.15], [2.626, 8.82, 11.889], [9.884, 7.832, 14.595], [5.826, 0.659, 16.756], [10.088, 4.513, 16.782], [4.888, 1.138, 15.111], [3.504, 3.981, 14.998], [5.258, 3.109, 15.414], [8.574, 6.761, 14.697], [1.309, 1.884, 18.966]]}, "structure_after_r2SCAN": {"cell_angstrom": [10.5, 10.5, 30.0], "elements": "O O O O O O O O O O Si O O Si O Si O Si Si Si O O Si O Si Si O O O O O O O O O Si Si Si Si O O O O Si Si Si Si O O O O O O Si O Si Si Si O Si Si O O O Si O O O O O O O O O Hf O O Hf O O O O Hf Hf O Hf Hf O O O O O O O Hf Hf Hf O O O Hf O O O O Hf O O O O O Hf Hf O O O O Hf O O O Hf Hf O O Hf Hf O O O Hf O Hf O O Hf Hf O Hf O Hf O O O O O Ti O W O O O O Ti Ti Ti O O O O O O W O O Ti Ti O O O", "tags": "11111101011001100110110011000111111010000000110010101101010001010100000021221212222211112112111112211221111222121222221121212211222221111121221111111111111111111111111111", "positions_angstrom": [[4.382, 7.464, 13.606], [5.102, 3.283, 18.896], [8.675, 9.727, 10.674], [0.518, 10.326, 11.118], [3.426, 3.397, 11.005], [0.998, 2.877, 11.805], [4.453, 9.65, 7.078], [1.78, 5.359, 11.676], [8.537, 1.467, 6.629], [11.026, 7.591, 17.323], [3.332, 4.868, 11.66], [7.376, 3.233, 5.316], [0.946, 4.693, 7.318], [6.949, 4.255, 15.485], [5.973, 0.23, 10.944], [6.876, 3.673, 9.24], [5.668, 2.308, 6.841], [6.129, 10.512, 12.526], [1.954, 10.344, 11.852], [7.638, 4.477, 6.357], [7.24, 4.711, 10.386], [7.003, 2.115, 9.646], [7.037, 1.801, 6.102], [3.736, 7.984, 9.137], [1.922, 1.352, 14.651], [10.015, 10.138, 9.88], [4.227, 7.091, 6.73], [0.634, 2.072, 6.91], [2.06, 8.692, 7.212], [2.048, 4.415, 15.676], [3.809, 4.793, 13.203], [4.144, 5.796, 10.665], [7.299, 9.418, 12.819], [10.662, 4.695, 13.67], [5.891, 8.261, 16.253], [10.15, 5.696, 7.342], [8.292, 9.738, 20.959], [1.544, 3.213, 7.648], [5.978, 0.838, 9.489], [6.539, 0.26, 5.725], [0.088, 8.867, 9.044], [5.784, 6.479, 8.707], [7.687, 3.846, 7.855], [4.573, 2.698, 7.967], [4.198, 8.479, 12.373], [4.788, 7.038, 9.907], [0.469, 8.68, 7.462], [9.09, 5.178, 6.217], [5.207, 7.993, 11.156], [5.279, 3.87, 8.882], [4.175, 5.786, 15.864], [10.352, 9.984, 6.686], [2.662, 0.991, 10.939], [8.467, 8.734, 11.94], [9.738, 0.863, 8.816], [0.559, 4.408, 12.144], [5.798, 6.813, 7.1], [2.131, 2.494, 10.681], [4.536, 1.378, 8.923], [9.944, 0.983, 7.216], [3.575, 8.362, 7.548], [9.732, 4.776, 11.358], [6.461, 5.6, 6.271], [1.782, 0.315, 13.384], [6.073, 9.755, 6.941], [6.686, 5.751, 14.908], [9.519, 5.755, 8.835], [6.605, 8.215, 6.789], [3.15, 3.108, 7.307], [6.627, 10.364, 8.357], [1.504, 2.949, 9.235], [10.481, 7.232, 6.945], [5.294, 2.224, 22.709], [10.426, 3.698, 20.211], [1.792, 8.945, 24.098], [1.79, 10.199, 22.515], [2.105, 5.778, 18.502], [7.041, 6.36, 22.998], [3.591, 0.925, 20.87], [1.794, 7.474, 22.711], [7.04, 4.986, 24.468], [8.788, 10.201, 22.516], [10.542, 6.362, 22.998], [5.294, 3.693, 24.1], [8.355, 3.651, 14.908], [1.89, 10.097, 20.362], [1.524, 9.543, 17.165], [10.802, 1.003, 20.928], [8.791, 7.476, 22.708], [10.573, 6.223, 20.782], [9.691, 9.127, 20.489], [1.795, 4.948, 22.518], [8.671, 6.071, 18.957], [3.643, 8.863, 20.65], [1.757, 4.787, 20.29], [10.057, 7.639, 19.109], [5.042, 9.823, 17.084], [3.544, 2.546, 24.526], [3.541, 4.987, 24.477], [3.292, 2.278, 14.458], [6.956, 7.334, 19.202], [10.537, 2.547, 24.526], [3.544, 7.797, 24.526], [6.977, 6.052, 20.897], [9.75, 8.495, 12.964], [8.718, 4.769, 20.43], [5.408, 0.847, 18.837], [7.041, 10.237, 24.474], [8.792, 2.229, 22.7], [5.292, 7.476, 22.707], [8.335, 8.469, 18.423], [10.539, 1.111, 22.999], [5.264, 10.078, 20.429], [7.04, 7.795, 24.525], [10.542, 7.797, 24.524], [5.298, 10.2, 22.513], [5.289, 4.948, 22.517], [3.541, 1.111, 22.998], [7.166, 3.606, 20.05], [7.318, 11.08, 20.815], [1.791, 2.224, 22.715], [5.236, 4.688, 20.332], [5.293, 8.945, 24.098], [3.338, 8.541, 17.307], [3.542, 10.238, 24.467], [8.792, 3.695, 24.094], [3.511, 7.463, 19.134], [3.78, 2.331, 17.088], [8.792, 4.953, 22.512], [7.046, 2.544, 24.523], [8.791, 8.946, 24.099], [10.54, 4.989, 24.47], [7.044, 1.108, 22.998], [1.584, 8.316, 19.477], [5.378, 8.695, 18.889], [10.474, 1.864, 19.181], [6.837, 2.392, 18.152], [4.708, 9.895, 12.913], [1.792, 3.697, 24.102], [6.258, 1.267, 13.524], [3.543, 6.359, 23.003], [10.537, 10.238, 24.471], [3.426, 6.084, 20.83], [8.749, 2.0, 18.348], [10.515, 9.498, 15.638], [4.33, 10.467, 15.393], [1.296, 5.833, 16.665], [8.151, 7.287, 11.314], [3.56, 2.102, 18.794], [7.046, 8.674, 20.84], [3.378, 3.566, 20.387], [7.024, 4.033, 17.084], [0.543, 2.241, 14.792], [10.179, 3.784, 15.121], [8.663, 5.795, 10.423], [5.322, 6.947, 15.122], [1.986, 11.045, 16.05], [3.026, 10.768, 18.591], [0.549, 10.528, 18.599], [5.211, 6.142, 18.935], [1.113, 6.894, 14.972], [2.685, 8.874, 11.846], [10.196, 8.013, 14.728], [6.274, 1.109, 16.523], [10.336, 4.884, 16.692], [5.194, 1.488, 15.006], [3.687, 4.23, 14.905], [5.534, 3.451, 15.09], [8.81, 7.302, 15.376], [1.78, 2.683, 18.735]]}, "run_times": ["melt and quench of 2 cells with the learned potential PET-MAD, 64 runs (170 atoms): 3,708 to 6,446 s each on 4 vCPUs (AMD EPYC).", "r²SCAN relaxation, 128 runs (170 atoms): 111 to 1,023 s each on 16 vCPUs (AMD EPYC, Intel Xeon).", "HSE06 single point, 4 runs (170 atoms): 633 to 946 s each on 16 vCPUs (AMD EPYC, Intel Xeon)."]}